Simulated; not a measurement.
{"series": "Capture at the levels of Ti_Hf–H_i in Hf₀.₅Zr₀.₅O₂ in hafnia's polar orthorhombic form, with Hf and Zr in alternate (001) planes", "what_changes": "the charge", "about": "These values are gathered from the members' own records, and the series may have further members that aren't given here. A pair of members is compared in the methods that have both. The methods disagree on it if two put it in opposite orders, each by more than any stated margin, and it's otherwise too close to tell if one is within that margin. Signs are counted likewise. A percentage is null where the mean size is within the margin. Agreement between methods doesn't show that they're right.", "quantities": [{"quantity": "the level above the valence band, in eV", "methods_and_checks": ["DFT, in supercells of 120 to 224 sites, with the screened hybrid HSE06, r²SCAN with 1/ε∞ of exact exchange (DD-r²SCAN), the middle-range hybrid HISS and plain r²SCAN. Each has its own band edges and its own curves, along the line between the two charges' minima. A small v is a vacancy. HSE06's levels passed their lab check, missing 55 measured ones, mostly in Si, Ge and GaN, by 0.13 eV on average (10% of the gap), while HISS's and r²SCAN's failed it. HSE06's differences within a host missed by 0.14 eV, nearly their own mean size, its only three in oxides were about 0.4 eV too shallow, and no gate oxide or silicon nitride was checked."], "members": [{"member": "(+2/+1)", "note": "Its own record has further notes. It's outside the gap in r²SCAN. The search for starts, in HSE06 or r²SCAN, met a state well under its own lowest Ti_Hf–H_i(+2), at this charge or another, in which the host had rearranged further or another defect had formed. That state wasn't taken as a start.", "HSE06": 0.55, "DD-r²SCAN": 0.9, "HISS": 0.98, "r²SCAN": -0.09}, {"member": "(+1/0)", "HSE06": 3.35, "DD-r²SCAN": 3.61, "HISS": 3.52, "r²SCAN": 2.94}, {"member": "(-1/-2)", "note": "-1 is never the stable charge. Its own record has further notes.", "HSE06": 3.9, "DD-r²SCAN": 4.17, "HISS": 4.14, "r²SCAN": 3.42}, {"member": "(-2/-3)", "HSE06": 5.12, "DD-r²SCAN": 5.39, "HISS": 5.65, "r²SCAN": 4.28}], "agreement": {"margin": 0.03, "all methods": {"on_each_member's_sign": {"agree": 3}, "on_each_pair's_order": {"agree": 6, "disagree": 0}}, "DD-r²SCAN against HSE06": {"on_each_member's_sign": {"agree": 4, "disagree": 0}, "on_each_pair's_order": {"agree": 6, "disagree": 0}, "mean_difference": 0.287, "mean_absolute_difference_as_percent_of_the_mean_size": 8.9, "mean_absolute_difference_in_changes_between_members_as_percent_of_their_mean_size": 1.9}, "HISS against HSE06": {"on_each_member's_sign": {"agree": 4, "disagree": 0}, "on_each_pair's_order": {"agree": 6, "disagree": 0}, "mean_difference": 0.342, "mean_absolute_difference_as_percent_of_the_mean_size": 10.6, "mean_absolute_difference_in_changes_between_members_as_percent_of_their_mean_size": 8.9}, "r²SCAN against HSE06": {"on_each_member's_sign": {"agree": 3}, "on_each_pair's_order": {"agree": 6, "disagree": 0}, "mean_difference": -0.593, "mean_absolute_difference_as_percent_of_the_mean_size": 18.3, "mean_absolute_difference_in_changes_between_members_as_percent_of_their_mean_size": 10.2}}}, {"quantity": "the mean of the two charges' relaxation energies, in eV", "methods_and_checks": ["DFT, in supercells of 120 to 224 sites, with the screened hybrid HSE06, r²SCAN with 1/ε∞ of exact exchange (DD-r²SCAN), the middle-range hybrid HISS and plain r²SCAN. Each has its own band edges and its own curves, along the line between the two charges' minima. A small v is a vacancy. These missed their lab check: 20 in HSE06, mostly in GaN, were too large by 0.17 eV on average (53% of their mean), as an offset and not a factor, though changes within a host were good to 28%."], "members": [{"member": "(+2/+1)", "note": "Its own record has further notes. HSE06's, DD-r²SCAN's and r²SCAN's rest on an extended curve.", "HSE06": 1.35, "DD-r²SCAN": 1.34, "HISS": 1.42}, {"member": "(+1/0)", "DD-r²SCAN": 1.03, "HISS": 1.11, "r²SCAN": 0.87}, {"member": "(-1/-2)", "note": "-1 is never the stable charge. Its own record has further notes.", "HSE06": 1.04, "DD-r²SCAN": 1.07, "HISS": 1.16, "r²SCAN": 0.91}, {"member": "(-2/-3)", "note": "r²SCAN's rests on an extended curve.", "HSE06": 0.94, "HISS": 1.1}]}, {"quantity": "the classical barrier to capturing an electron, in eV, where the level is in the gap and the curves give one under 2.5", "methods_and_checks": ["DFT, in supercells of 120 to 224 sites, with the screened hybrid HSE06, r²SCAN with 1/ε∞ of exact exchange (DD-r²SCAN), the middle-range hybrid HISS and plain r²SCAN. Each has its own band edges and its own curves, along the line between the two charges' minima. A small v is a vacancy. These missed their lab check: half of 16 in HSE06 were 0.12 to 2.3 eV where the measured activation energy is under 0.09, so a high one doesn't show that the real capture is slow."], "members": [{"member": "(+2/+1)", "note": "Its own record has further notes."}, {"member": "(+1/0)", "note": "HISS's and r²SCAN's rest on an extended curve."}, {"member": "(-1/-2)", "note": "-1 is never the stable charge. Its own record has further notes. DD-r²SCAN's and r²SCAN's rest on an extended curve.", "r²SCAN": 0.01}, {"member": "(-2/-3)", "HSE06": 0.05, "DD-r²SCAN": 0.0, "HISS": 0.02, "r²SCAN": 0.09}]}, {"quantity": "the classical barrier to capturing a hole, in eV, where the level is in the gap and the curves give one under 2.5", "methods_and_checks": ["DFT, in supercells of 120 to 224 sites, with the screened hybrid HSE06, r²SCAN with 1/ε∞ of exact exchange (DD-r²SCAN), the middle-range hybrid HISS and plain r²SCAN. Each has its own band edges and its own curves, along the line between the two charges' minima. A small v is a vacancy. These missed their lab check: half of 16 in HSE06 were 0.12 to 2.3 eV where the measured activation energy is under 0.09, so a high one doesn't show that the real capture is slow."], "members": [{"member": "(+2/+1)", "note": "Its own record has further notes. HSE06's and DD-r²SCAN's rest on an extended curve.", "DD-r²SCAN": 0.02, "HISS": 0.03}, {"member": "(+1/0)"}, {"member": "(-1/-2)", "note": "-1 is never the stable charge. Its own record has further notes."}, {"member": "(-2/-3)", "note": "HSE06's is over 2.5."}]}]}